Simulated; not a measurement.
{"formula": "SrAt2", "space_group": "P-3m1", "property": "spin–orbit splittings at the band edges", "method": {"name": "r²SCAN with spin–orbit coupling", "program": "dft", "known_error": "In our tests on 11 semiconductors with no atom heavier than tellurium, r²SCAN's split-off energies were typically 5% under the measured ones (in Carrier and Wei, arXiv:cond-mat/0403409), while its gaps are usually too narrow, and its spin splittings have had only one test against measurement (Sakano et al., arXiv:1205.3005)."}, "notes": ["The bands, and so the gap, were made self-consistent with spin–orbit coupling, with no atom moved.", "The crystal has an inversion, which with time reversal keeps every level twofold, so no band's spins are split.", "The remaining notes are on the crystal's structure and ground state.", "Nearly all the compounds of At from which the hull is built are copies of like elements' compounds, so a missing competing phase is likelier than usual.", "Spin–orbit coupling, left out unless a result names it, is strong in At. In our r²SCAN tests it raised four astatides' formation energies by 0.2 eV per At atom, lowered KAtF₄'s by as much, and narrowed the astatides' gaps by up to 0.9 eV.", "The gap in r²SCAN+rVV10 is typically 20 to 30% too narrow, by our tests.", "With spin–orbit coupling a gap in r²SCAN+rVV10 is usually too narrow, so it needn't be nearer the real one than the gap without."], "structure": {"cell": {"a": 4.797, "c": 7.236}, "sites": [["Sr", "1a", 0, 0, 0], ["At", "2d", "1/3", "2/3", 0.2663]], "relaxed_in": "r²SCAN+rVV10", "starting_structure": "a guess, made by putting other elements into another crystal's structure, with its cell estimated from like compounds, by learned potentials and a fit to DFT's volumes"}, "values": {"r²SCAN_gap_without_the_coupling_eV": 3.5, "r²SCAN_gap_with_the_coupling_eV": 2.67, "valence_top_at": "Γ", "conduction_bottom_at": "Γ", "valence_spin_splitting_meV": 0, "valence_spin_splitting_coefficient_α_eV_Å": 0, "conduction_spin_splitting_meV": 0, "conduction_spin_splitting_coefficient_α_eV_Å": 0}, "ground_state": {"method": "r²SCAN+rVV10", "program": "dft", "energy_above_hull_meV_per_atom": 0, "magnetic_order": "none"}, "notes_on_the_results": {"notes": ["Without the coupling, the valence edge at Γ has three levels within 267 meV. With it, the second pair of levels there lies 203 meV lower than the first, and the third 1.13 eV lower. The closest fit to one threefold level has a split-off energy of 1.01 eV. That doesn't count as a value, since without the coupling another level lies 855 meV lower, and the coupling here may be strong enough to mingle the two.", "Without the coupling, the conduction edge isn't a threefold level that lies clear of the other bands, so it gets no split-off energy."]}, "run_times": {"this_property": ["r²SCAN single point, 2 runs (3 atoms): 5 s (72 k-points) and 8 s (288 k-points) on 4 vCPUs (Intel Xeon).", "r²SCAN single point with band energies, 2 runs (3 atoms, 72 k-points): 5 s (bands at 3 k-points) and 11 s (bands at 68 k-points) on 4 vCPUs (Intel Xeon).", "r²SCAN+SOC single point with band energies (3 atoms, 72 k-points, with a search for the band edges over many further k-points): 42 s on 16 vCPUs (Intel Xeon).", "Together these used 13 vCPU-minutes."]}}